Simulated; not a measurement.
{"material": "amorphous SiO₂/largely crystalline HfO₂ with an oxide layer of 50% Mg and 50% Tm, at 3.6×10¹⁴ cations/cm²", "family": "thinner and thicker dipole layers between amorphous silica and largely crystalline hafnia", "design": {"dopant": "Mg", "codopant": "Tm", "share": 50, "cations": 4}, "added_cations_1e14_per_cm2": {"Mg": 1.81, "Tm": 1.81}, "method": "Learned potentials made this structure. NEP89 quenched the two films, and PET-MAD relaxed them, and then, with every mass set to 25 u, melted the middle of the stack at 5000 K, held it at 3200 K for 4.5 ps, cooled it to 1400 K in 9 ps and then to 100 K, and relaxed it. r²SCAN in our DFT code at 500 eV (PAW, Γ point, dipole correction) then relaxed it for up to 12 steps, towards 0.12 eV/Å. Atoms tagged 0 stayed where the potentials put them, and those tagged 2 moved as one body. The undoped stacks' and crystalline oxides' values were calculated beforehand in our DFT code, with the same PAW files. A threshold shift is the vacuum step of a blank, which is the same stack with a layer of HfO₂, less this stack's. The learned potential is poor for open 4f shells, so it melted Lu in place of Tm, and only the DFT relaxation tells the two apart. There Tm is trivalent, with its 4f electrons held in the core, so their levels are left out of the gap. The blank's layer has as many cations as this one. What HSE06 adds to the blank is taken from a blank with eight. No cell was tested for whether bonds still join the silica to the hafnia.", "check_against_measurements": "At this dose the method failed its check. With La, Al and Y, mean shifts from the blank were 0.165 V off, where predicting no shift gives 0.166, though the three came out in the measured order. From the stack with no layer, which wasn't the check's zero, they were 0.05 V off. The measured values were interpolated or scaled from other doses, and the other elements and quantities are unchecked at this one. Measured with Mg alone, in other stacks: −0.2 V (Ritzenthaler et al., ICICDT 2015) and −0.5 V (Sato et al., VLSI Symposium 2008), both at unknown doses. No measured shift was compared for Tm.", "limits": "There is no silicon channel, gate metal or fixed charge, and the layer was put at the interface by hand. The potentials have no explicit long-range electrostatics. PET-MAD's energies favour large dipoles more than r²SCAN's do, so it probably exaggerates differences between layers. The slab's free faces can set its gap. The melt's height is fixed by an assumed volume for each oxide, which the added thickness mostly repeats.", "note": "This is one small glass. Its step scatters from glass to glass by 0.6 to 1.2 V, depending on the layer, so only the mean of many is a prediction. A state's shares are as our DFT code divides it among the atoms, and another division would give other shares.", "caution": "Some of these results are doubtful; see the notes after them.", "zero_of_the_shifts": "The blank only adds HfO₂ to HfO₂, which should shift nothing, yet its vacuum step lies 0.21 ± 0.05 V from that of the stack with no layer, for an unknown cause. So the zero of these shifts is unsure by about that much, and those from the blank were mostly more negative than the measured ones.", "threshold_shift_of_all_cells_V": {"mean": -0.26, "standard_error": 0.084, "cells": 127, "mean_from_the_stack_with_no_layer": -0.047}, "r2SCAN": {"vacuum_step_hafnia_less_silica_eV": -1.044, "slab_gap_eV": 3.965, "highest_filled_state_shares": {"O": 0.93, "Si": 0.01, "Hf": 0.03, "Mg": 0.02, "Tm": 0.01}, "lowest_empty_state_shares": {"O": 0.4, "Si": 0.0, "Hf": 0.6, "Mg": 0.0, "Tm": 0.0}, "threshold_shift_V": -0.743, "largest_force_left_eV_per_angstrom": 0.084, "dopants": {"Mg": {"effective_coordination_number": 3.99, "oxygen_bond_angstrom": 1.971, "share_of_its_oxygens_on_Si": 0.38, "share_of_its_oxygens_on_Hf": 0.75}, "Tm": {"effective_coordination_number": 3.85, "oxygen_bond_angstrom": 2.138, "share_of_its_oxygens_on_Si": 0.44, "share_of_its_oxygens_on_Hf": 0.56}}, "Si_O_Si_bridges": 42, "oxygens_on_one_Si": 12, "O_O_bonds": 0}, "structure_from_the_learned_potentials": {"cell_angstrom": [10.5, 10.5, 28.0], "elements": "O O O O O Si Si O Si Si Si Si O O O O O O Si O O O Si O Si Si O Si Si O O O O O O Si O O O O Si O O O O Si Si Si O O O Si Si Si O O O O O O O Si O O O Si O O Si Si O O Hf O O O Hf Hf O O O O Hf O O Hf O O Hf O Hf O O O Hf O O O O O Hf Hf O O O O O O O Hf O O O O O O O Hf Hf Hf Hf O O O O O Hf O O Hf Hf O O Hf Hf O O Hf Hf O Hf Hf O O O Mg Tm O O O Tm Mg O", "tags": "000111011101001011000011101100111010001100010100101011000010011110001111122112112121112111222211122221122222211211121122211122222212112112111221111111111", "positions_angstrom": [[0.65, 7.372, 8.867], [7.923, 1.244, 9.095], [8.606, 9.774, 6.082], [0.218, 9.184, 17.928], [2.667, 10.442, 11.217], [7.504, 7.052, 10.234], [7.054, 9.508, 6.525], [6.3, 8.109, 10.559], [7.898, 2.852, 9.491], [5.09, 7.992, 11.617], [3.577, 5.791, 7.457], [4.234, 0.332, 11.128], [9.646, 9.429, 8.39], [1.666, 3.479, 5.53], [8.914, 7.852, 10.378], [0.365, 2.667, 7.628], [1.91, 4.913, 13.911], [3.901, 7.125, 10.909], [6.63, 6.561, 7.26], [2.725, 1.775, 7.152], [2.504, 6.864, 6.858], [7.392, 6.573, 8.705], [2.252, 3.6, 14.781], [0.341, 1.272, 11.428], [5.085, 2.191, 14.234], [6.426, 0.661, 8.833], [5.361, 0.262, 9.975], [9.877, 2.471, 11.946], [10.016, 9.482, 6.822], [9.395, 3.806, 5.758], [8.965, 3.008, 10.678], [7.499, 5.946, 11.361], [4.741, 9.572, 12.087], [0.58, 0.2, 6.639], [5.699, 2.945, 12.804], [1.262, 1.297, 7.642], [8.175, 3.65, 8.071], [7.003, 2.709, 5.831], [6.405, 3.122, 10.2], [1.829, 5.592, 11.367], [0.353, 3.848, 6.482], [1.536, 0.612, 9.07], [5.041, 6.431, 7.549], [4.288, 4.53, 10.998], [3.737, 4.37, 6.712], [0.032, 7.607, 17.645], [5.783, 1.675, 6.141], [3.136, 2.977, 6.146], [10.435, 10.305, 14.71], [4.432, 2.27, 5.414], [1.584, 2.244, 14.294], [7.929, 3.869, 6.484], [3.201, 5.678, 10.524], [1.206, 0.209, 10.595], [6.676, 9.743, 8.098], [6.801, 7.912, 6.355], [5.627, 1.62, 7.775], [6.175, 0.134, 5.699], [5.548, 7.548, 13.102], [0.434, 5.36, 7.098], [0.163, 8.031, 6.405], [10.159, 8.448, 9.576], [0.471, 9.289, 10.676], [0.246, 3.749, 12.308], [3.298, 8.804, 15.157], [0.928, 6.899, 7.311], [2.892, 5.455, 8.889], [7.207, 5.324, 6.373], [5.151, 3.197, 11.254], [0.859, 5.208, 12.658], [10.19, 6.222, 13.029], [9.068, 7.084, 17.12], [8.675, 0.5, 14.984], [1.591, 0.198, 20.574], [10.335, 8.303, 22.584], [4.477, 0.693, 14.197], [5.428, 9.136, 14.461], [3.338, 1.614, 21.057], [6.906, 9.429, 18.717], [8.488, 1.645, 16.748], [6.839, 0.244, 22.528], [3.906, 3.194, 14.797], [10.336, 6.863, 21.06], [4.12, 1.943, 11.273], [6.499, 2.372, 15.046], [6.804, 2.797, 17.212], [5.086, 7.977, 20.77], [3.281, 9.335, 18.289], [3.472, 2.632, 17.298], [5.12, 1.405, 17.086], [5.087, 9.451, 22.159], [8.598, 5.449, 20.574], [3.337, 0.245, 22.53], [8.584, 7.975, 20.772], [1.578, 5.192, 18.391], [3.323, 1.345, 18.963], [6.859, 7.578, 15.226], [6.833, 8.303, 22.587], [5.087, 2.729, 20.767], [6.839, 5.494, 22.529], [5.088, 4.2, 22.157], [8.537, 5.222, 18.371], [6.851, 6.658, 18.741], [10.34, 5.494, 22.534], [3.338, 5.496, 22.532], [3.338, 8.305, 22.584], [8.598, 0.197, 20.574], [1.59, 5.448, 20.575], [10.34, 0.243, 22.532], [3.464, 7.858, 16.929], [8.348, 9.66, 16.631], [8.588, 2.726, 20.772], [10.327, 4.3, 18.314], [7.739, 4.584, 16.652], [3.357, 6.593, 18.838], [1.587, 7.976, 20.773], [4.958, 6.503, 16.787], [1.589, 0.148, 18.462], [3.336, 6.865, 21.059], [6.835, 6.864, 21.06], [1.588, 9.45, 22.159], [1.426, 6.964, 17.001], [3.246, 4.035, 18.736], [2.136, 1.029, 16.741], [5.092, 0.202, 20.574], [10.339, 3.053, 22.581], [8.588, 9.449, 22.159], [6.836, 3.055, 22.583], [1.59, 2.726, 20.77], [1.59, 4.199, 22.159], [8.557, 0.286, 18.346], [3.34, 3.054, 22.583], [6.924, 1.427, 18.873], [5.075, 5.292, 18.492], [6.837, 1.616, 21.058], [0.012, 6.72, 19.017], [10.363, 1.156, 18.909], [8.591, 4.2, 22.158], [5.126, 10.428, 18.421], [5.087, 3.938, 16.965], [7.148, 8.087, 17.148], [10.339, 1.613, 21.057], [5.089, 5.45, 20.573], [6.846, 4.068, 18.886], [8.919, 2.012, 13.204], [6.299, 5.573, 15.545], [1.97, 0.252, 14.763], [2.1, 3.966, 16.402], [5.342, 9.136, 16.694], [7.128, 10.082, 14.136], [8.114, 6.687, 13.234], [7.521, 3.312, 13.601], [7.288, 5.083, 14.016]]}, "structure_after_r2SCAN": {"cell_angstrom": [10.5, 10.5, 28.0], "elements": "O O O O O Si Si O Si Si Si Si O O O O O O Si O O O Si O Si Si O Si Si O O O O O O Si O O O O Si O O O O Si Si Si O O O Si Si Si O O O O O O O Si O O O Si O O Si Si O O Hf O O O Hf Hf O O O O Hf O O Hf O O Hf O Hf O O O Hf O O O O O Hf Hf O O O O O O O Hf O O O O O O O Hf Hf Hf Hf O O O O O Hf O O Hf Hf O O Hf Hf O O Hf Hf O Hf Hf O O O Mg Tm O O O Tm Mg O", "tags": "000111011101001011000011101100111010001100010100101011000010011110001111122112112121112111222211122221122222211211121122211122222212112112111221111111111", "positions_angstrom": [[0.65, 7.372, 8.867], [7.923, 1.244, 9.095], [8.606, 9.774, 6.082], [0.935, 9.425, 17.587], [2.748, 10.504, 11.25], [7.566, 7.072, 10.214], [7.054, 9.508, 6.525], [6.437, 8.204, 10.544], [7.945, 2.851, 9.47], [5.243, 8.047, 11.613], [3.577, 5.791, 7.457], [4.316, 0.389, 11.172], [9.646, 9.429, 8.39], [1.666, 3.479, 5.53], [8.989, 7.857, 10.409], [0.365, 2.667, 7.628], [2.207, 5.031, 13.772], [4.086, 7.17, 10.865], [6.63, 6.561, 7.26], [2.725, 1.775, 7.152], [2.504, 6.864, 6.858], [7.392, 6.573, 8.705], [2.597, 3.749, 14.667], [0.506, 1.396, 11.363], [5.478, 2.365, 14.135], [6.426, 0.661, 8.833], [5.361, 0.287, 9.963], [10.082, 2.619, 11.836], [10.016, 9.482, 6.822], [9.395, 3.806, 5.758], [9.046, 3.053, 10.625], [7.573, 5.957, 11.32], [4.853, 9.621, 12.096], [0.58, 0.2, 6.639], [5.938, 3.14, 12.694], [1.262, 1.297, 7.642], [8.175, 3.65, 8.071], [7.003, 2.709, 5.831], [6.454, 3.154, 10.118], [1.96, 5.773, 11.299], [0.353, 3.848, 6.482], [1.536, 0.612, 9.07], [5.041, 6.431, 7.549], [4.362, 4.573, 10.934], [3.737, 4.37, 6.712], [0.665, 7.849, 17.382], [5.783, 1.675, 6.141], [3.136, 2.977, 6.146], [10.88, 10.495, 14.416], [4.432, 2.27, 5.414], [1.948, 2.412, 14.127], [7.929, 3.869, 6.484], [3.322, 5.756, 10.478], [1.29, 0.238, 10.603], [6.676, 9.743, 8.098], [6.801, 7.912, 6.355], [5.627, 1.62, 7.775], [6.175, 0.134, 5.699], [5.798, 7.643, 13.074], [0.434, 5.36, 7.098], [0.163, 8.031, 6.405], [10.207, 8.48, 9.583], [0.522, 9.334, 10.681], [0.409, 3.93, 12.167], [3.773, 9.038, 15.054], [0.928, 6.899, 7.311], [2.892, 5.455, 8.889], [7.207, 5.324, 6.373], [5.254, 3.274, 11.206], [1.078, 5.347, 12.602], [10.47, 6.402, 13.009], [9.684, 7.341, 16.895], [9.132, 0.691, 14.738], [2.224, 0.494, 20.347], [10.968, 8.599, 22.357], [4.897, 0.864, 14.052], [5.851, 9.329, 14.333], [3.971, 1.91, 20.831], [7.515, 9.709, 18.492], [9.029, 1.88, 16.477], [7.473, 0.54, 22.302], [4.267, 3.314, 14.745], [10.969, 7.159, 20.834], [4.252, 1.998, 11.35], [6.919, 2.582, 14.855], [7.399, 3.062, 16.987], [5.72, 8.273, 20.544], [3.909, 9.618, 18.146], [4.058, 2.906, 17.069], [5.705, 1.675, 16.896], [5.721, 9.747, 21.932], [9.232, 5.745, 20.348], [3.971, 0.541, 22.304], [9.218, 8.271, 20.546], [2.156, 5.437, 18.186], [3.92, 1.648, 18.739], [7.405, 7.775, 15.033], [7.467, 8.599, 22.36], [5.72, 3.025, 20.54], [7.472, 5.79, 22.303], [5.721, 4.496, 21.931], [9.125, 5.493, 18.153], [7.47, 6.94, 18.516], [10.974, 5.79, 22.307], [3.971, 5.792, 22.305], [3.972, 8.601, 22.358], [9.232, 0.493, 20.348], [2.223, 5.744, 20.348], [10.973, 0.539, 22.305], [4.028, 8.109, 16.821], [8.957, 9.894, 16.425], [9.221, 3.022, 20.545], [10.909, 4.568, 18.184], [8.366, 4.817, 16.442], [3.956, 6.888, 18.657], [2.22, 8.272, 20.547], [5.508, 6.775, 16.613], [2.21, 0.417, 18.245], [3.969, 7.161, 20.833], [7.468, 7.16, 20.834], [2.221, 9.746, 21.933], [2.039, 7.143, 16.761], [3.877, 4.335, 18.496], [2.735, 1.273, 16.518], [5.726, 0.498, 20.347], [10.973, 3.349, 22.355], [9.221, 9.745, 21.933], [7.469, 3.351, 22.356], [2.224, 3.022, 20.543], [2.223, 4.495, 21.932], [9.155, 0.574, 18.107], [3.973, 3.35, 22.357], [7.547, 1.719, 18.651], [5.664, 5.55, 18.286], [7.47, 1.912, 20.832], [0.655, 7.028, 18.789], [10.97, 1.398, 18.67], [9.224, 4.496, 21.932], [5.735, 10.7, 18.218], [5.693, 4.233, 16.705], [7.76, 8.348, 16.925], [10.972, 1.909, 20.831], [5.722, 5.746, 20.346], [7.43, 4.344, 18.668], [9.19, 2.174, 13.125], [6.767, 5.755, 15.423], [2.434, 0.416, 14.567], [2.532, 4.162, 16.272], [5.915, 9.385, 16.498], [7.556, 10.251, 13.936], [8.405, 6.916, 13.1], [7.812, 3.534, 13.349], [7.672, 5.266, 13.88]]}, "notes_on_the_results": {"known_limit": "Where our DFT code holds a lanthanide's 4f shell in the core, it uses pslibrary's PAW files with an added f projector. That projector was set by agreement with VASP, so a repeat in VASP isn't wholly independent. "}, "run_times": ["melt and quench of 2 cells with the learned potential PET-MAD, 64 runs (153 atoms): 1,889 to 3,567 s each on 4 vCPUs (AMD EPYC, Intel Xeon).", "r²SCAN relaxation in our DFT code, 128 runs (153 atoms): 100 to 646 s each on 16 vCPUs (AMD EPYC, Intel Xeon).", "HSE06 single point in our DFT code, 4 runs (153 atoms): 414 to 759 s each on 16 vCPUs (AMD EPYC)."]}